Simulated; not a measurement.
{"formula": "YNiBi", "space_group": "F-43m", "property": "relaxed structure and formation energy", "method": {"name": "r²SCAN", "program": "dft", "known_error": "On compounds other than oxides and halides in our tests, it missed measured formation enthalpies by 0.06 eV per atom and volumes by 1.6% on average."}, "notes": ["A learned potential took the relaxation's first steps, and DFT finished it. No distortion of lower symmetry was looked for, except any that an order of spins or orbitals brings, so the crystal may be unstable against one.", "The values with spin–orbit coupling rest on a further run, with no atom moved. All the others leave it out. In our tests on four compounds of Pb, formation energies lay 0.12 eV per atom below measured enthalpies on average without the coupling, and 0.03 below with it.", "The hull is built from a list of measured and predicted phases of these elements, in the same method. Most of those were relaxed by a learned potential and then loosely by DFT, which in a few left the potential's cell as it was.", "In our tests the cohesive energies of 22 transition metals missed by 0.4 eV per atom on average, and a compound carries its elements' errors in proportion.", "Without spin–orbit coupling, which lowers free atoms of Tl, Pb, Bi and Po, the cohesive energy is too high.", "Its two gaps alone don't show whether spin–orbit coupling has inverted the bands.", "Without spin–orbit coupling, the gap in r²SCAN of a compound of Pb, Bi or Po can be far wider than the real one, as it is in PbTe and Bi₂Te₃."], "caution": "Some of these results are doubtful; see the notes after them.", "values": {"formation_energy_eV_per_atom": -0.755, "energy_above_hull_meV_per_atom": 0, "cohesive_energy_eV_per_atom": 4.44, "band_gap_eV": 0.31, "gap_is_direct": false, "least_direct_gap_eV": 0.89, "density_g_per_cm3": 8.83, "volume_Å3_per_atom": 22.36, "magnetic_order": "none", "formation_energy_with_spin_orbit_eV_per_atom": -0.717, "band_gap_with_spin_orbit_eV": 0.22, "least_direct_gap_with_spin_orbit_eV": 0.77, "dimensions_of_bonding": 3, "is_polar": false, "nearest_neighbours_Å": {"Ni–Bi": 2.79, "Y–Ni": 2.79}, "neighbours": {"Y": "4 Ni at 2.79 Å and 6 Bi at 3.22 Å", "Ni": "4 Y at 2.79 Å and 4 Bi at 2.79 Å", "Bi": "4 Ni at 2.79 Å and 6 Y at 3.22 Å"}, "lowest_mixture_of_other_formulas": [{"formula": "YBi", "space_group": "Fm-3m", "share_of_atoms": 0.667, "formation_energy_eV_per_atom": -1.128, "structure_is_from": "the Materials Project"}, {"formula": "Ni", "share_of_atoms": 0.333}], "energy_above_that_mixture_meV_per_atom": -3}, "structure": {"cell": {"a": 6.449}, "sites": [["Y", "4a", 0, 0, 0], ["Ni", "4c", 0.25, 0.25, 0.25], ["Bi", "4b", 0.5, 0.5, 0.5]], "relaxed_in": "r²SCAN", "before_relaxation": {"source": "a calculated one from the Materials Project", "space_group": "F-43m", "cell": {"a": 6.453}, "sites": [["Y", "4a", 0, 0, 0], ["Ni", "4c", 0.25, 0.25, 0.25], ["Bi", "4b", 0.5, 0.5, 0.5]]}}, "notes_on_the_results": {"notes": ["With a gap as narrow as this crystal's, r²SCAN can put the wrong valley lowest, as it does in Ge.", "The formation energy is relative to hcp Y (ferromagnetic in r²SCAN, unlike the real metal; the moments lower it by about 40 meV per atom), ferromagnetic fcc Ni and rhombohedral Bi.", "Learned potentials relaxed some other structures of this formula and put them higher, and DFT didn't calculate them. The nearest is in space group P6_3/mmc, and is estimated to lie about 145 meV per atom higher.", "The relaxed crystal is itself among the listed phases, one from the Materials Project, and the Materials Project or the COD lists a sample in its space group.", "No moments survive from a start with parallel spins.", "The band gap is indirect, from Γ to X. The least direct gap lies at Γ."]}, "run_times": {"relaxation_and_ground_state": ["r²SCAN single point, 5 runs (3 atoms): from 2 s (6×6×6 k-mesh, light settings) to 6 s (5×5×5 k-mesh, spin-polarised) on 4 vCPUs (Intel Xeon), summing to 16 s.", "r²SCAN relaxation (3 atoms, 7×7×7 k-mesh, 4 steps): 27 s on 4 vCPUs (Intel Xeon).", "r²SCAN single point with band energies, 2 runs (3 atoms, 7×7×7 k-mesh): 2 s (bands at 5 k-points) and 4 s (bands at 72 k-points) on 4 vCPUs (Intel Xeon).", "r²SCAN+SOC single point with band energies, 2 runs (3 atoms, 6×6×6 k-mesh): 9 s (bands at 9 k-points) and 23 s (with a search for the band edges) on 4 vCPUs (Intel Xeon).", "Together these used 5.4 vCPU-minutes."]}}